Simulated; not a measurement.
{"formula": "Li2BaP2O7", "space_group": "C2/c", "property": "band gap under pressure", "method": {"name": "r²SCAN, from cells of slightly less and more volume with the shape and atoms relaxed, at 0 K", "program": "dft", "known_error": "In our tests of r²SCAN on nine mostly stiff crystals without moments, the gap's dE/d ln V was on average 1.0 eV from the measured one and its dE/dP 7 meV per GPa, though a soft crystal's error per GPa can be many times that."}, "notes": ["The remaining notes are on the crystal's structure and ground state.", "The gap in r²SCAN is typically 20 to 30% too narrow, by our tests."], "values": {"gap_slope_with_pressure_meV_per_GPa": 99.3, "gap_slope_with_log_volume_eV": -6.09, "least_direct_gap_slope_with_log_volume_eV": -6.26, "hydrostatic_bulk_modulus_GPa": 61.3}, "structure": {"cell": {"a": 7.095, "b": 12.13, "c": 13.855, "beta": 90.73}, "sites": [["Li", "4e", 0, 0.232, 0.25], ["Li", "4e", 0, 0.7665, 0.25], ["Li", "8f", 0.036, 0.2332, 0.5095], ["Ba", "8f", 0.1833, 0.0268, 0.1206], ["P", "8f", 0.1788, 0.3948, 0.62], ["P", "8f", 0.2184, 0.3686, 0.1348], ["O", "8f", 0.0041, 0.3248, 0.6348], ["O", "8f", 0.0857, 0.274, 0.1118], ["O", "8f", 0.0895, 0.4806, 0.1219], ["O", "8f", 0.1224, 0.1138, 0.9362], ["O", "8f", 0.1732, 0.1107, 0.3002], ["O", "8f", 0.2173, 0.1352, 0.7603], ["O", "8f", 0.2387, 0.1258, 0.4789]], "relaxed_in": "r²SCAN", "starting_structure": "a measured one from the Crystallography Open Database"}, "ground_state": {"method": "r²SCAN", "program": "dft", "energy_above_hull_meV_per_atom": 0, "band_gap_eV": 6.32, "magnetic_order": "none"}, "notes_on_the_results": {"notes": ["With 2% less and more volume (steps of 0.02 in ln V), and the shape and atoms relaxed, the pressure changes by +1.30 and −1.15 GPa, which is a bulk modulus of 61.3 GPa. Each 1% of volume changes a by 0.42%, b by 0.34% and c by 0.24%, and the angles too.", "The r²SCAN gap changes by +121 meV when squeezed and by −122 meV when stretched, so dE/d ln V is −6.09 eV and dE/dP is 99.3 meV per GPa.", "The least direct gap changes by +125 meV when squeezed and by −126 meV when stretched, so its dE/d ln V is −6.26 eV and its dE/dP is 102.1 meV per GPa."]}, "run_times": {"this_property": ["r²SCAN relaxation in a fixed cell, 7 runs (48 atoms, 75 k-points): from 31 s (2 steps) to 71 s (7 steps) on 16 vCPUs (AMD EPYC), summing to 5.9 min.", "r²SCAN single point with band energies, 3 runs (48 atoms, 16 k-points, bands at 27 k-points): 16 to 20 s each on 16 vCPUs (AMD EPYC), summing to 52 s.", "Together these used 1.8 vCPU-hours."]}}